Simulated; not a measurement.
{"material": "amorphous Hf₂La₂O₇ on Si₃Ge", "family": "amorphous insulators on silicon, germanium and other cubic channels", "design": {"channel": "Si3Ge", "host": "Hf", "guest": "La", "share": 0.5, "nitrogen": 0}, "what": "one periodic stack of amorphous Hf₂La₂O₇ and Si₃Ge(001), with two interfaces", "formula": "Hf20La20Ge24O86Si64", "method": "A stack is periodic, with two abrupt interfaces on Si₃Ge(001), and has no native oxide, interlayer, hydrogen or fixed charge. The insulator has just enough extra anions to take the electrons of the faces' cut bonds. The channel is an unstrained, ordered cell of eight atoms, and not a random alloy. The insulator was melted and quenched between the faces by the learned potential PET-MAD, with every mass set to 25 u, under restraints that keep the channel whole, its back bonds free of anions, the anions apart and the film unpolarised. Then r²SCAN relaxed it for up to about eight steps at one k-point, with the channel's inner planes held, and lined up the two sides by the potentials at their atoms. The insulator's edges are medians over 6 cells of the glass alone, which PET-MAD quenched and r²SCAN relaxed. They are from PBE0 with 1/ε∞ of exact exchange, in one snapshot of PET-MAD's zero-point and 300 K vibrations. The channel's edges are HSE06's at r²SCAN's lattice, with the valence edge raised as spin–orbit coupling raises r²SCAN's. The code is our DFT code, but for the channel's lattice and spin–orbit shift and the glass's ε∞, which are VASP's.", "check_against_measurements": {"summary": "This method failed its check, against internal photoemission from one group on 12 channels and photoemission from seven groups on silicon. Between channels, a change in the insulator's conduction edge over the channel's valence edge was 0.68 eV off (root mean square), where 0.5 was allowed and predicting no change gives 0.70. A change of insulator was 0.69 eV off for electrons, against 0.64, and 0.87 for holes, against 0.92. Without silica, both were about twice as far off as predicting no change. Against internal photoemission, the conduction edges of insulators other than silica lay 0.5 eV too low on silicon, on average, and 0.5 eV too high on germanium. Barriers for holes were 0.7 eV too high on average, and Al₂O₃'s and HfO₂'s on silicon 0.9 to 2.3 eV too high. Nine of the alloy channels weren't compared, SiGe among them. The channel's gap, which the barrier for electrons subtracts, is unchecked, as are the density, the permittivity and the bonds.", "properties": {}}, "caveats": ["The potential feels no long-range field, and it sets where the ions near the interface end up, and so the interface's dipole. Melting eight pairs again in r²SCAN moved their mean barriers by up to 0.7 eV, and the standard errors leave that out.", "A stack has a gap if r²SCAN gives it over 0.3 eV at its one k-point. The others are averaged in, and the mean is unsound if they are the majority.", "By our own rule, a cell is partly crystallised if its cations' strongest Bragg peak is over half a perfect crystal's. Glassy ones have 0.15 to 0.4 of it, and some lie between.", "The hybrid's gaps of these glasses can miss those of real films by about 2 eV either way. Silica's is 9.9 eV against a measured 8.9 (Afanas'ev and Stesmans, 2000)."], "against_photoemission": "This very pair wasn't compared. In the check's Al₂Hf₂O₇ on Si, the insulator's conduction edge over the channel's valence edge is 0.76 eV below one group's measured value, and the barrier for holes is 1.77 eV above one group's measured value. In the check's AlLaO₃ on Si, the insulator's conduction edge over the channel's valence edge is within 0.1 eV of one group's measured value, and the barrier for holes is 0.36 eV above what follows from that group's gap of the insulator. In the check's HfO₂ on Si, the insulator's conduction edge over the channel's valence edge is 0.65 eV below the median of 3 series of measurements (whose values span 0.1 eV), and the barrier for holes is 1.12 eV above the median of 6 series of measurements (whose values span 0.6 eV). In the check's Hf₀.₇Si₀.₃O₂ on Si, the insulator's conduction edge over the channel's valence edge is 0.37 eV below the median of 2 series of measurements (whose values span 0.5 eV), and the barrier for holes is 1.20 eV above the median of 2 series of measurements (whose values span 0.6 eV). In the check's Hf₀.₉Si₀.₁O₂ on Si, the insulator's conduction edge over the channel's valence edge is 0.25 eV below one group's measured value, and the barrier for holes is 0.63 eV above one group's measured value. In the check's LaLuO₃ on Si, the insulator's conduction edge over the channel's valence edge is 0.12 eV below one group's measured value, and the barrier for holes is 0.21 eV above what follows from that group's gap of the insulator. In the check's LaScO₃ on Si, the insulator's conduction edge over the channel's valence edge is 0.18 eV below one group's measured value, and the barrier for holes is within 0.1 eV of what follows from that group's gap of the insulator. This design may miss by another amount.", "this_stack": {"electron_barrier_ev": 2.109, "hole_barrier_ev": 2.739, "r2scan_gap_at_one_k_point_ev": 1.173}, "mean_of_all_stacks": {"electron_barrier_ev": 1.914, "hole_barrier_ev": 2.938, "percent_with_a_gap": 90.0}, "partly_crystallised": false, "strongest_bragg_peak_of_the_cations": 0.288, "mean_atom_of_the_channel_faces": {"bonds_to_insulator_anions": 2.0, "bonds_to_insulator_cations": 0.0, "bonds_along_the_face": 0.0, "share_with_under_four_bonds": 0.0}, "largest_force_left_ev_angstrom": 0.126, "quench_ps": 13.8, "structure_from_learned_potential": {"lattice_angstrom": [[10.99, 0.0, 0.0], [0.0, 10.99, 0.0], [0.0, 0.0, 31.006]], "sites_fractional": [["Si", 0.0271, 0.0158, 0.4421], ["Si", 0.2355, 0.2222, 0.4416], ["Si", 0.9933, 0.4608, 0.45], ["Si", 0.2707, 0.7787, 0.4408], ["Si", 0.4784, 0.9834, 0.4378], ["Si", 0.7767, 0.2669, 0.4405], ["Si", 0.5326, 0.5224, 0.4468], ["Si", 0.7383, 0.7365, 0.4525], ["Ge", 0.1226, 0.3646, 0.3991], ["Si", 0.3774, 0.1268, 0.396], ["Ge", 0.126, 0.8747, 0.3963], ["Si", 0.3817, 0.6259, 0.4034], ["Ge", 0.628, 0.377, 0.3999], ["Si", 0.8835, 0.1244, 0.3993], ["Ge", 0.6292, 0.8672, 0.4017], ["Si", 0.8868, 0.6246, 0.4088], ["Si", 0.9993, 0.2471, 0.3529], ["Ge", 0.2513, 0.0028, 0.352], ["Si", 0.9971, 0.7443, 0.3566], ["Ge", 0.2525, 0.5012, 0.3572], ["Si", 0.5029, 0.2528, 0.3544], ["Ge", 0.7514, 0.9996, 0.3561], ["Si", 0.5003, 0.7472, 0.3554], ["Ge", 0.759, 0.5078, 0.3567], ["Si", 0.1236, 0.1264, 0.3102], ["Si", 0.3764, 0.3736, 0.3102], ["Si", 0.1236, 0.6264, 0.3102], ["Si", 0.3764, 0.8736, 0.3102], ["Si", 0.6236, 0.1264, 0.3102], ["Si", 0.8764, 0.3736, 0.3102], ["Si", 0.6236, 0.6264, 0.3102], ["Si", 0.8764, 0.8736, 0.3102], ["Si", 0.9986, 0.0014, 0.2668], ["Si", 0.2514, 0.2486, 0.2668], ["Si", 0.9986, 0.5014, 0.2668], ["Si", 0.2514, 0.7486, 0.2668], ["Si", 0.4986, 0.0014, 0.2668], ["Si", 0.7514, 0.2486, 0.2668], ["Si", 0.4986, 0.5014, 0.2668], ["Si", 0.7514, 0.7486, 0.2668], ["Ge", 0.1236, 0.3736, 0.2225], ["Si", 0.3764, 0.1264, 0.2225], ["Ge", 0.1236, 0.8736, 0.2225], ["Si", 0.3764, 0.6264, 0.2225], ["Ge", 0.6236, 0.3736, 0.2225], ["Si", 0.8764, 0.1264, 0.2225], ["Ge", 0.6236, 0.8736, 0.2225], ["Si", 0.8764, 0.6264, 0.2225], ["Si", 0.9986, 0.2486, 0.1772], ["Ge", 0.2514, 0.0014, 0.1772], ["Si", 0.9986, 0.7486, 0.1772], ["Ge", 0.2514, 0.5014, 0.1772], ["Si", 0.4986, 0.2486, 0.1772], ["Ge", 0.7514, 0.0014, 0.1772], ["Si", 0.4986, 0.7486, 0.1772], ["Ge", 0.7514, 0.5014, 0.1772], ["Si", 0.1236, 0.1264, 0.1329], ["Si", 0.3764, 0.3736, 0.1329], ["Si", 0.1236, 0.6264, 0.1329], ["Si", 0.3764, 0.8736, 0.1329], ["Si", 0.6236, 0.1264, 0.1329], ["Si", 0.8764, 0.3736, 0.1329], ["Si", 0.6236, 0.6264, 0.1329], ["Si", 0.8764, 0.8736, 0.1329], ["Si", 0.9986, 0.9984, 0.0885], ["Si", 0.254, 0.2508, 0.0896], ["Si", 0.9932, 0.506, 0.09], ["Si", 0.2483, 0.7543, 0.0893], ["Si", 0.5042, 0.9975, 0.0883], ["Si", 0.7462, 0.2551, 0.0893], ["Si", 0.4987, 0.4976, 0.0884], ["Si", 0.7501, 0.7553, 0.0894], ["Ge", 0.122, 0.38, 0.0481], ["Si", 0.3868, 0.1305, 0.0459], ["Ge", 0.1187, 0.8688, 0.0408], ["Si", 0.3823, 0.6368, 0.0477], ["Ge", 0.6225, 0.374, 0.0403], ["Si", 0.8733, 0.1312, 0.0481], ["Ge", 0.6365, 0.8806, 0.0407], ["Si", 0.8771, 0.6397, 0.045], ["Si", 0.0167, 0.2311, 0.0073], ["Ge", 0.2413, 0.0217, 0.0026], ["Si", 0.0004, 0.7415, 0.992], ["Ge", 0.2215, 0.541, 0.0071], ["Si", 0.5222, 0.2242, 0.9958], ["Ge", 0.7544, 0.0331, 0.992], ["Si", 0.5247, 0.732, 0.0022], ["Ge", 0.7414, 0.5274, 0.9994], ["O", 0.528, 0.5186, 0.8275], ["La", 0.2128, 0.3089, 0.8286], ["La", 0.3764, 0.1762, 0.6239], ["O", 0.9348, 0.7645, 0.7717], ["Hf", 0.9098, 0.3651, 0.8154], ["O", 0.8039, 0.4186, 0.7561], ["O", 0.2197, 0.2781, 0.9107], ["O", 0.2791, 0.4644, 0.6889], ["O", 0.4631, 0.1054, 0.5633], ["O", 0.0766, 0.4682, 0.4921], ["O", 0.7252, 0.3743, 0.8358], ["O", 0.2746, 0.3893, 0.7645], ["O", 0.2212, 0.322, 0.5989], ["Hf", 0.8316, 0.5742, 0.6441], ["Hf", 0.3694, 0.4147, 0.9134], ["O", 0.1581, 0.1446, 0.5482], ["La", 0.4853, 0.9143, 0.5402], ["O", 0.5157, 0.5096, 0.7341], ["La", 0.6137, 0.1658, 0.8334], ["La", 0.3234, 0.9274, 0.8155], ["O", 0.1682, 0.6403, 0.7305], ["La", 0.0183, 0.6846, 0.8414], ["O", 0.8483, 0.1143, 0.5709], ["O", 0.4424, 0.7996, 0.9665], ["O", 0.2861, 0.279, 0.4868], ["O", 0.2741, 0.4957, 0.5427], ["O", 0.4783, 0.3612, 0.6614], ["Hf", 0.5025, 0.8589, 0.9095], ["O", 0.6517, 0.5446, 0.6269], ["O", 0.94, 0.077, 0.683], ["Hf", 0.6297, 0.4524, 0.7816], ["Hf", 0.112, 0.8072, 0.7469], ["Hf", 0.87, 0.9122, 0.6961], ["O", 0.8123, 0.4987, 0.9491], ["O", 0.6374, 0.6252, 0.4593], ["O", 0.625, 0.8081, 0.5848], ["O", 0.5277, 0.0465, 0.4812], ["O", 0.0142, 0.281, 0.8623], ["O", 0.5213, 0.0168, 0.7896], ["Hf", 0.1213, 0.4481, 0.7263], ["La", 0.0522, 0.1147, 0.9108], ["Hf", 0.5714, 0.8267, 0.65], ["O", 0.2662, 0.8932, 0.7292], ["O", 0.4454, 0.6897, 0.5412], ["O", 0.2732, 0.5053, 0.8642], ["La", 0.2154, 0.8511, 0.6373], ["La", 0.0259, 0.4449, 0.9261], ["Hf", 0.17, 0.3477, 0.5359], ["O", 0.0364, 0.8411, 0.6857], ["O", 0.9672, 0.276, 0.9606], ["O", 0.9462, 0.7956, 0.9479], ["O", 0.4312, 0.2794, 0.8679], ["O", 0.4317, 0.7409, 0.7959], ["O", 0.7208, 0.6214, 0.7837], ["O", 0.9945, 0.3243, 0.556], ["O", 0.9726, 0.9668, 0.8631], ["La", 0.5554, 0.0661, 0.7168], ["La", 0.8317, 0.88, 0.5736], ["O", 0.277, 0.8806, 0.5549], ["O", 0.783, 0.9669, 0.7511], ["La", 0.6426, 0.6059, 0.549], ["O", 0.1973, 0.7436, 0.4845], ["O", 0.5531, 0.283, 0.7655], ["O", 0.4214, 0.7179, 0.6513], ["O", 0.4433, 0.2698, 0.9541], ["La", 0.6429, 0.8198, 0.7936], ["O", 0.8407, 0.1833, 0.8012], ["Hf", 0.1338, 0.9779, 0.5336], ["La", 0.0382, 0.1789, 0.6151], ["La", 0.1556, 0.1154, 0.7184], ["Hf", 0.4101, 0.6389, 0.852], ["O", 0.1409, 0.1101, 0.4559], ["O", 0.804, 0.6959, 0.6926], ["O", 0.0044, 0.5262, 0.7859], ["O", 0.6708, 0.8777, 0.9321], ["O", 0.2781, 0.0215, 0.9464], ["O", 0.7111, 0.3612, 0.561], ["La", 0.3475, 0.4987, 0.6191], ["La", 0.5106, 0.2581, 0.5155], ["O", 0.0434, 0.9329, 0.5844], ["O", 0.4848, 0.0263, 0.8831], ["O", 0.4824, 0.55, 0.9084], ["O", 0.1711, 0.7852, 0.8083], ["O", 0.6702, 0.2153, 0.6693], ["O", 0.047, 0.9909, 0.7677], ["Hf", 0.871, 0.6038, 0.7464], ["O", 0.9239, 0.5007, 0.8653], ["O", 0.1145, 0.1266, 0.9921], ["O", 0.877, 0.3647, 0.4638], ["O", 0.4795, 0.9765, 0.6461], ["O", 0.6266, 0.1321, 0.9777], ["O", 0.0478, 0.3042, 0.7706], ["O", 0.08, 0.2952, 0.6862], ["O", 0.4897, 0.3499, 0.5831], ["Hf", 0.825, 0.8898, 0.9008], ["O", 0.7545, 0.9084, 0.6481], ["O", 0.7543, 0.7792, 0.5024], ["O", 0.2076, 0.673, 0.5991], ["O", 0.5678, 0.8368, 0.7159], ["O", 0.7257, 0.2085, 0.4855], ["O", 0.0932, 0.6261, 0.9808], ["O", 0.8245, 0.3878, 0.6407], ["Hf", 0.8368, 0.2596, 0.5367], ["O", 0.2413, 0.0974, 0.8552], ["La", 0.3878, 0.6787, 0.7254], ["Hf", 0.269, 0.6754, 0.5396], ["Hf", 0.4134, 0.3564, 0.7223], ["O", 0.2534, 0.4771, 0.9569], ["O", 0.8514, 0.0363, 0.9448], ["Hf", 0.6388, 0.3544, 0.626], ["O", 0.6211, 0.6325, 0.9824], ["O", 0.5126, 0.4649, 0.4937], ["O", 0.85, 0.6668, 0.5909], ["O", 0.3462, 0.7996, 0.8774], ["O", 0.7427, 0.9705, 0.8433], ["O", 0.9601, 0.5148, 0.696], ["O", 0.574, 0.7419, 0.8663], ["Hf", 0.8946, 0.0156, 0.8036], ["Hf", 0.3535, 0.1412, 0.9043], ["O", 0.1995, 0.0669, 0.6458], ["La", 0.8591, 0.2737, 0.7036], ["La", 0.7026, 0.5616, 0.8838], ["O", 0.3699, 0.1767, 0.7093], ["O", 0.9937, 0.9609, 0.4897], ["O", 0.3754, 0.8816, 0.4567], ["O", 0.83, 0.7344, 0.8674]]}, "structure_after_r2scan": {"lattice_angstrom": [[10.99, 0.0, 0.0], [0.0, 10.99, 0.0], [0.0, 0.0, 31.006]], "sites_fractional": [["Si", 0.0239, 0.0146, 0.4406], ["Si", 0.2314, 0.2203, 0.4412], ["Si", 0.99, 0.4601, 0.4487], ["Si", 0.2695, 0.776, 0.4395], ["Si", 0.4767, 0.9809, 0.4382], ["Si", 0.7724, 0.2676, 0.4392], ["Si", 0.529, 0.5197, 0.4452], ["Si", 0.7337, 0.7335, 0.452], ["Ge", 0.1212, 0.3643, 0.3987], ["Si", 0.3771, 0.1264, 0.3967], ["Ge", 0.1247, 0.8735, 0.3957], ["Si", 0.381, 0.6251, 0.4024], ["Ge", 0.6257, 0.3766, 0.3985], ["Si", 0.8804, 0.1245, 0.3989], ["Ge", 0.6275, 0.8668, 0.4018], ["Si", 0.8854, 0.6254, 0.4092], ["Si", 0.9984, 0.2461, 0.3525], ["Ge", 0.2512, 0.003, 0.3519], ["Si", 0.9958, 0.7434, 0.3559], ["Ge", 0.252, 0.5004, 0.3564], ["Si", 0.5012, 0.2511, 0.3538], ["Ge", 0.7501, 0.9987, 0.3555], ["Si", 0.5003, 0.7468, 0.3548], ["Ge", 0.7591, 0.5086, 0.3564], ["Si", 0.1236, 0.1264, 0.3102], ["Si", 0.3764, 0.3736, 0.3102], ["Si", 0.1236, 0.6264, 0.3102], ["Si", 0.3764, 0.8736, 0.3102], ["Si", 0.6236, 0.1264, 0.3102], ["Si", 0.8764, 0.3736, 0.3102], ["Si", 0.6236, 0.6264, 0.3102], ["Si", 0.8764, 0.8736, 0.3102], ["Si", 0.9986, 0.0014, 0.2668], ["Si", 0.2514, 0.2486, 0.2668], ["Si", 0.9986, 0.5014, 0.2668], ["Si", 0.2514, 0.7486, 0.2668], ["Si", 0.4986, 0.0014, 0.2668], ["Si", 0.7514, 0.2486, 0.2668], ["Si", 0.4986, 0.5014, 0.2668], ["Si", 0.7514, 0.7486, 0.2668], ["Ge", 0.1236, 0.3736, 0.2225], ["Si", 0.3764, 0.1264, 0.2225], ["Ge", 0.1236, 0.8736, 0.2225], ["Si", 0.3764, 0.6264, 0.2225], ["Ge", 0.6236, 0.3736, 0.2225], ["Si", 0.8764, 0.1264, 0.2225], ["Ge", 0.6236, 0.8736, 0.2225], ["Si", 0.8764, 0.6264, 0.2225], ["Si", 0.9986, 0.2486, 0.1772], ["Ge", 0.2514, 0.0014, 0.1772], ["Si", 0.9986, 0.7486, 0.1772], ["Ge", 0.2514, 0.5014, 0.1772], ["Si", 0.4986, 0.2486, 0.1772], ["Ge", 0.7514, 0.0014, 0.1772], ["Si", 0.4986, 0.7486, 0.1772], ["Ge", 0.7514, 0.5014, 0.1772], ["Si", 0.1236, 0.1264, 0.1329], ["Si", 0.3764, 0.3736, 0.1329], ["Si", 0.1236, 0.6264, 0.1329], ["Si", 0.3764, 0.8736, 0.1329], ["Si", 0.6236, 0.1264, 0.1329], ["Si", 0.8764, 0.3736, 0.1329], ["Si", 0.6236, 0.6264, 0.1329], ["Si", 0.8764, 0.8736, 0.1329], ["Si", 0.9985, 0.9977, 0.0889], ["Si", 0.2522, 0.252, 0.0895], ["Si", 0.9927, 0.5056, 0.0903], ["Si", 0.2474, 0.7538, 0.0894], ["Si", 0.503, 0.9985, 0.0884], ["Si", 0.7443, 0.2556, 0.0895], ["Si", 0.4973, 0.4973, 0.0885], ["Si", 0.7486, 0.7562, 0.0896], ["Ge", 0.118, 0.3784, 0.0476], ["Si", 0.383, 0.1298, 0.0461], ["Ge", 0.1167, 0.8675, 0.0408], ["Si", 0.3783, 0.6337, 0.0476], ["Ge", 0.6193, 0.3735, 0.0399], ["Si", 0.8704, 0.1289, 0.0494], ["Ge", 0.6325, 0.8794, 0.0407], ["Si", 0.8745, 0.6381, 0.046], ["Si", 0.0117, 0.2277, 0.008], ["Ge", 0.2372, 0.0207, 0.0038], ["Si", 0.9967, 0.7381, 0.9935], ["Ge", 0.2179, 0.5376, 0.007], ["Si", 0.5176, 0.2223, 0.9963], ["Ge", 0.7498, 0.0321, 0.9939], ["Si", 0.5203, 0.7297, 0.0026], ["Ge", 0.7381, 0.5279, 0.0007], ["O", 0.5196, 0.5114, 0.8303], ["La", 0.2008, 0.3025, 0.8302], ["La", 0.3642, 0.1715, 0.6236], ["O", 0.9201, 0.7554, 0.7726], ["Hf", 0.8965, 0.3544, 0.8162], ["O", 0.7873, 0.4117, 0.7564], ["O", 0.2103, 0.2719, 0.9119], ["O", 0.2681, 0.4641, 0.6912], ["O", 0.4404, 0.103, 0.5612], ["O", 0.0705, 0.4678, 0.4915], ["O", 0.7129, 0.3647, 0.837], ["O", 0.2555, 0.3601, 0.7626], ["O", 0.208, 0.3188, 0.5993], ["Hf", 0.8181, 0.5686, 0.6446], ["Hf", 0.362, 0.409, 0.9136], ["O", 0.1442, 0.1449, 0.5471], ["La", 0.4706, 0.9112, 0.5408], ["O", 0.4984, 0.5028, 0.7376], ["La", 0.6001, 0.1562, 0.8325], ["La", 0.3119, 0.92, 0.817], ["O", 0.1521, 0.6336, 0.7333], ["La", 0.0056, 0.675, 0.8408], ["O", 0.8353, 0.1167, 0.569], ["O", 0.4368, 0.7961, 0.9671], ["O", 0.2785, 0.277, 0.487], ["O", 0.2645, 0.4921, 0.5435], ["O", 0.4658, 0.3609, 0.6618], ["Hf", 0.4941, 0.8542, 0.9099], ["O", 0.6388, 0.5405, 0.6267], ["O", 0.9253, 0.0739, 0.6821], ["Hf", 0.6158, 0.4441, 0.7834], ["Hf", 0.0961, 0.803, 0.7468], ["Hf", 0.8574, 0.9113, 0.6958], ["O", 0.807, 0.4957, 0.9504], ["O", 0.6351, 0.6204, 0.4582], ["O", 0.6126, 0.802, 0.5839], ["O", 0.5261, 0.0409, 0.4821], ["O", 0.0033, 0.2695, 0.8623], ["O", 0.5059, 0.0074, 0.7886], ["Hf", 0.1067, 0.441, 0.7266], ["La", 0.0427, 0.108, 0.9117], ["Hf", 0.5568, 0.816, 0.6492], ["O", 0.2506, 0.8836, 0.7276], ["O", 0.432, 0.6853, 0.5411], ["O", 0.2648, 0.4986, 0.8641], ["La", 0.2004, 0.8481, 0.6376], ["La", 0.018, 0.4393, 0.9276], ["Hf", 0.1594, 0.3456, 0.5358], ["O", 0.0196, 0.8318, 0.6854], ["O", 0.9584, 0.2698, 0.9614], ["O", 0.939, 0.7934, 0.9501], ["O", 0.4198, 0.2729, 0.8676], ["O", 0.4175, 0.7305, 0.7964], ["O", 0.7095, 0.6125, 0.7865], ["O", 0.9833, 0.327, 0.5557], ["O", 0.9584, 0.9637, 0.8635], ["La", 0.5415, 0.0558, 0.7155], ["La", 0.8187, 0.8764, 0.5733], ["O", 0.2603, 0.8762, 0.5534], ["O", 0.7673, 0.9604, 0.7507], ["La", 0.6299, 0.6017, 0.5486], ["O", 0.1938, 0.7338, 0.4818], ["O", 0.5403, 0.2746, 0.766], ["O", 0.4078, 0.7074, 0.6508], ["O", 0.4391, 0.2646, 0.9538], ["La", 0.6294, 0.8112, 0.7929], ["O", 0.8239, 0.1742, 0.8018], ["Hf", 0.1198, 0.9781, 0.5333], ["La", 0.0251, 0.1794, 0.6148], ["La", 0.1449, 0.1159, 0.7191], ["Hf", 0.4015, 0.6331, 0.8533], ["O", 0.1371, 0.1079, 0.4552], ["O", 0.7851, 0.6839, 0.694], ["O", 0.991, 0.5147, 0.7862], ["O", 0.6608, 0.8783, 0.9325], ["O", 0.2715, 0.0171, 0.9474], ["O", 0.699, 0.3612, 0.5607], ["La", 0.3322, 0.4956, 0.6195], ["La", 0.5012, 0.2555, 0.5152], ["O", 0.0278, 0.934, 0.5839], ["O", 0.4733, 0.0206, 0.8825], ["O", 0.473, 0.5453, 0.9108], ["O", 0.1539, 0.7864, 0.8087], ["O", 0.6525, 0.2087, 0.6692], ["O", 0.0282, 0.9847, 0.7653], ["Hf", 0.8561, 0.5952, 0.7471], ["O", 0.9146, 0.4897, 0.8661], ["O", 0.1089, 0.1229, 0.9929], ["O", 0.8743, 0.3634, 0.4622], ["O", 0.4628, 0.9637, 0.643], ["O", 0.6232, 0.1305, 0.9787], ["O", 0.0261, 0.2933, 0.7692], ["O", 0.0677, 0.291, 0.6852], ["O", 0.4784, 0.3437, 0.5831], ["Hf", 0.816, 0.8838, 0.9019], ["O", 0.7404, 0.9012, 0.6485], ["O", 0.7474, 0.7752, 0.5022], ["O", 0.1937, 0.6708, 0.5988], ["O", 0.5521, 0.8289, 0.7148], ["O", 0.7173, 0.212, 0.4839], ["O", 0.0897, 0.6236, 0.9811], ["O", 0.8107, 0.3814, 0.6412], ["Hf", 0.8262, 0.2629, 0.5356], ["O", 0.2308, 0.0919, 0.8557], ["La", 0.3707, 0.6723, 0.7251], ["Hf", 0.2563, 0.6714, 0.5389], ["Hf", 0.4022, 0.3491, 0.7225], ["O", 0.2455, 0.4721, 0.9567], ["O", 0.8451, 0.0305, 0.9465], ["Hf", 0.6256, 0.3504, 0.6262], ["O", 0.619, 0.6328, 0.9827], ["O", 0.5053, 0.4627, 0.4921], ["O", 0.8388, 0.6641, 0.5923], ["O", 0.3369, 0.7933, 0.8784], ["O", 0.7302, 0.958, 0.8427], ["O", 0.947, 0.5074, 0.6965], ["O", 0.5643, 0.7359, 0.8671], ["Hf", 0.8798, 0.0076, 0.8038], ["Hf", 0.3443, 0.1362, 0.9048], ["O", 0.1849, 0.064, 0.6459], ["La", 0.8451, 0.2682, 0.7045], ["La", 0.6939, 0.5531, 0.8849], ["O", 0.3607, 0.1693, 0.7075], ["O", 0.9873, 0.9576, 0.4876], ["O", 0.3718, 0.8799, 0.4563], ["O", 0.8223, 0.7249, 0.8716]]}, "definitions": "The barrier for holes is the channel's valence edge less the insulator's, and that for electrons is the insulator's conduction edge less the channel's. By our own rule, the glass's valence edge passes over one filled level for every 20 anions, which in oxides usually puts it 0.2 to 0.7 eV under the highest, and with nitrogen can put it further. Its conduction edge passes over up to as many empty levels that are spread over fewer than ten atoms.", "run_times": ["r²SCAN and HSE06 on the channel's crystal in our DFT code (8 atoms): 120 s on 16 vCPUs (Intel Xeon).", "melt, quench and vibrations of the glass with PET-MAD, 6 runs (99 atoms): 818 to 2,254 s each on 4 vCPUs (AMD EPYC, Intel Xeon).", "r²SCAN relaxation of the glass in our DFT code, 6 runs (99 atoms): 129 to 934 s each on 16 vCPUs (AMD EPYC, Intel Xeon).", "levels of the glass in our DFT code, once with HSE06 and twice with dielectric-dependent PBE0, 6 runs (99 atoms): 466 to 1,230 s each on 16 vCPUs (AMD EPYC, Intel Xeon).", "melt and quench of the insulator on the channel with PET-MAD, 10 runs (214 atoms): 707 to 1,330 s each on 16 vCPUs (AMD EPYC, Intel Xeon).", "r²SCAN relaxation of the stack in our DFT code, 10 runs (214 atoms): 300 to 635 s each on 16 vCPUs (AMD EPYC, Intel Xeon)."]}